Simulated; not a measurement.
{"formula": "MnFe3Nb8O24", "space_group": "P1", "property": "magnetic ground state among collinear orders", "method": {"name": "r²SCAN+U (U = 1.7 eV on Mn and 2.5 eV on Fe)", "program": "dft", "known_error": "On oxides and halides with a U in our tests, it told rightly whether a magnet has a net moment or is an antiferromagnet in 158 of 184, missed measured ordered moments by 0.3 μB on average, and gave an order to 10 of 11 that really have none. Its competing phases and elements may have used any of our builds. Put on one zero, their energies agreed within 0.13 meV per atom in nine of ten, but about one magnetic run in fifty ended in another state."}, "notes": ["The moments are spins alone, and a site's is that within a sphere whose radius is about 0.4 of its atom's shortest bond.", "A label such as Fe3 counts that element's sites, in the structure's order.", "The crystal's structure is within 0.1 Å of space group P2.", "In our tests on oxides, the gap in r²SCAN with a U missed measured ones by 0.5 eV on average, and was about as often too wide as too narrow.", "With a U, an order of the d orbitals can distort a crystal far more than it really does."], "caution": "Some of these results are doubtful; see the notes after them.", "values": {"magnetic_order": "ferrimagnetic", "kind_of_order_is_decided_in_this_method": false, "net_moment_μB_per_formula_unit": 7.0, "magnetisation_T": 0.19, "site_moments_μB": {"Mn": -4.19, "Fe3": 3.46, "Fe2": 3.46, "Fe1": 3.46, "O1": 0.03, "O23": 0.03, "O11": 0.03, "O13": 0.03}, "list_of_orders": [{"order": "spins opposed in none of the Fe1–Fe3 pairs at 3.17 Å, none of the Fe2–Mn pairs at 3.21 Å, all at 4.54 Å and none of the Fe2–Fe3 pairs at 7.66 Å", "energy_meV_per_magnetic_atom": -0.3}, {"order": "spins opposed in none of the Fe1–Fe3 pairs at 3.17 Å, none of the Fe2–Mn pairs at 3.21 Å, all at 4.54 Å and all of the Fe2–Fe3 pairs at 7.66 Å", "energy_meV_per_magnetic_atom": -0.3}, {"order": "spins opposed in none of the Fe1–Fe3 pairs at 3.17 Å, none of the Fe2–Mn pairs at 3.21 Å, none at 4.54 Å and all of the Fe2–Fe3 pairs at 7.66 Å", "energy_meV_per_magnetic_atom": -0.2}, {"order": "the ground state's order (spins opposed in none of the Fe1–Fe3 pairs at 3.17 Å and all of the Fe2–Mn pairs at 3.21 Å)", "energy_meV_per_magnetic_atom": -0.1}, {"order": "parallel spins", "energy_meV_per_magnetic_atom": 0}, {"order": "spins opposed in all of the Fe1–Fe3 pairs at 3.17 Å and all of the Fe2–Mn pairs at 3.21 Å", "energy_meV_per_magnetic_atom": 1.0}]}, "structure": {"cell": {"a": 5.055, "b": 5.764, "c": 14.359, "alpha": 89.84, "beta": 89.79, "gamma": 89.89}, "sites": [["Mn", "1a", 0, 0, 0], ["Fe", "1a", 0.495, 0.1617, 0.5007], ["Fe", "1a", 0.5007, 0.6569, 0.0009], ["Fe", "1a", 0.9952, 0.4944, 0.5006], ["Nb", "1a", 0.0001, 0.0082, 0.6602], ["Nb", "1a", 0.4968, 0.6458, 0.3396], ["Nb", "1a", 0.4978, 0.1427, 0.8377], ["Nb", "1a", 0.499, 0.1465, 0.1622], ["Nb", "1a", 0.5008, 0.645, 0.6604], ["Nb", "1a", 0.9968, 0.0116, 0.3401], ["Nb", "1a", 0.9977, 0.5111, 0.162], ["Nb", "1a", 0.9988, 0.5084, 0.8378], ["O", "1a", 0.146, 0.2167, 0.4193], ["O", "1a", 0.1525, 0.7084, 0.0811], ["O", "1a", 0.1715, 0.1991, 0.7544], ["O", "1a", 0.1725, 0.7013, 0.7434], ["O", "1a", 0.1745, 0.7282, 0.4025], ["O", "1a", 0.1787, 0.2278, 0.0987], ["O", "1a", 0.3186, 0.4244, 0.9013], ["O", "1a", 0.3245, 0.9559, 0.2562], ["O", "1a", 0.325, 0.4565, 0.2452], ["O", "1a", 0.3251, 0.9329, 0.596], ["O", "1a", 0.3441, 0.449, 0.5806], ["O", "1a", 0.3521, 0.9367, 0.9185], ["O", "1a", 0.6463, 0.4402, 0.4193], ["O", "1a", 0.6498, 0.9455, 0.0818], ["O", "1a", 0.6716, 0.452, 0.7539], ["O", "1a", 0.6721, 0.9516, 0.7431], ["O", "1a", 0.6744, 0.9295, 0.4023], ["O", "1a", 0.6757, 0.4325, 0.0972], ["O", "1a", 0.8181, 0.2238, 0.9003], ["O", "1a", 0.8244, 0.7026, 0.2559], ["O", "1a", 0.8255, 0.7221, 0.596], ["O", "1a", 0.8257, 0.203, 0.2446], ["O", "1a", 0.8441, 0.2063, 0.5804], ["O", "1a", 0.8441, 0.7078, 0.9176]], "relaxed_in": "r²SCAN+U (U = 1.7 eV on Mn and 2.5 eV on Fe)", "starting_structure": "a calculated one from the Materials Project"}, "ground_state": {"method": "r²SCAN+U", "program": "dft", "energy_above_hull_meV_per_atom": 0}, "notes_on_the_results": {"notes": ["By their coarse meshes of k-points, the list's energies can be several meV off.", "The crystal's relaxation began in space group P2 with 36 atoms in the primitive cell, and didn't keep that symmetry.", "The magnetic order is undecided, since the lowest states are too close to rank with confidence. One of them has opposed spins and no net moment, and the values are for another. Spins are parallel out to 3.17 Å, and opposed in all of the Fe2–Mn pairs at 3.21 Å and in all at 4.55 Å.", "No state is clearly lower than this one, of those found from 39 collinear starts. The list's distances and energies, per Mn or Fe atom, are from rougher runs with fewer k-points, on the structure relaxed from parallel spins. With the two compared states relaxed and with the full k-points, this state lies 0.2 meV per Mn or Fe atom below parallel spins. The gap depends on the order: in r²SCAN+U and on the same k-points, another state, with opposed spins and no net moment, has a gap that is 0.09 eV wider. The list leaves out further states, from −0.2 up.", "The electrons with a U may settle in several states, and this is the lowest that a search found in this cell. The orbitals with a U have less symmetry than the starting structure, and the atoms were free to follow."]}}